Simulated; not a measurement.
{"formula": "Sr3Rh7B2", "space_group": "R-3m", "property": "electric field gradients and quadrupole couplings", "method": {"name": "r²SCAN", "program": "dft", "known_error": "In our tests on 74 crystals, 83 quadrupole couplings of various elements lay typically 10% from the measured ones, and within 25% four times in five, though small ones can be far off."}, "notes": ["The gradients are for atoms at rest. Vzz is the tensor's principal value of largest size. A coupling is the size of eQVzz/h, for the isotope's tabulated quadrupole moment Q (Stone, IAEA, INDC(NDS)-0833, 2021). A site's number counts its element's sites in the structure's order."], "caution": "Some of these results are doubtful; see the notes after them.", "values": {"sites": {"Sr1": {"Vzz_1e21_V_per_m2": 11.7, "asymmetry": 0.0, "isotope": "87Sr", "quadrupole_coupling_size_MHz": 86.2, "highest_NQR_line_MHz": 14.4}, "Sr2": {"Vzz_1e21_V_per_m2": 1.01, "asymmetry": 0.0, "isotope": "87Sr", "quadrupole_coupling_size_MHz": 7.45, "highest_NQR_line_MHz": 1.24}, "Rh1": {"Vzz_1e21_V_per_m2": -6.78, "asymmetry": 0.0}, "Rh2": {"Vzz_1e21_V_per_m2": -8.08, "asymmetry": 0.23}, "B": {"Vzz_1e21_V_per_m2": -0.62, "asymmetry": 0.0, "Vzz_axis": "along c", "isotope": "11B", "quadrupole_coupling_size_MHz": 0.604, "highest_NQR_line_MHz": 0.302}}}, "structure": {"cell": {"a": 5.51, "c": 22.618}, "sites": [["Sr", "3a", 0, 0, 0], ["Sr", "6c", 0, 0, 0.1426], ["Rh", "3b", 0, 0, 0.5], ["Rh", "18h", 0.1627, 0.8373, 0.3984], ["B", "6c", 0, 0, 0.3315]], "relaxed_in": "r²SCAN", "starting_structure": "a calculated one, made by putting other elements into a structure from the Materials Project or the Crystallography Open Database and relaxing it with the learned potential PET-OMat"}, "ground_state": {"method": "r²SCAN", "program": "dft", "energy_above_hull_meV_per_atom": 15, "magnetic_order": "none"}, "notes_on_the_results": {"notes": ["By Löwdin's projections, B's p orbital along the axis of Vzz holds 0.87 electrons, and the two across it 0.75 each on average. These counts move charge from anions to cations, so they compare only between sites with like neighbours, and to about 0.03 electron. In our tests an imbalance of under 0.2 electron followed the gradient poorly.", "At Sr1, Sr2, Rh1 and Rh2, a coarser mesh of k-points may change the gradient by up to a quarter, or by 0.04 × 10²¹ V/m² where it is small."]}, "run_times": {"this_property": ["r²SCAN single point with electric field gradients (12 atoms, 1,323 k-points): 13 s on 16 vCPUs (AMD EPYC).", "r²SCAN single point with electric field gradients (12 atoms, 500 k-points): 18 s on 4 vCPUs (AMD EPYC).", "r²SCAN single point (12 atoms, 500 k-points): 27 s on 4 vCPUs (AMD EPYC).", "Together these used 6.5 vCPU-minutes."]}}